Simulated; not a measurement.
{"formula": "La2ScAlO6", "space_group": "P2_1/c", "property": "point defect", "of": {"defect": "La vacancy"}, "method": {"name": "r²SCAN supercell at one k-point, searched from several starting structures in PBEsol, corrected for its size, and set against HSE06's band edges", "program": "VASP 6.6.1, with our DFT code for the band edges and the permittivity, and pydefect 0.10.1 for the correction", "known_error": "This sort of defect wasn't checked systematically, but donors' levels deeper than 0.1 eV were 0.4 eV from measured ones on average, and anion vacancies' 0.6 eV, and localised holes were up to 0.8 eV too deep; formation energies were 0.5 eV off for Schottky and Frenkel pairs, nearly all in halides, and a like calculation of neutral oxygen vacancies was 0.8 eV off."}, "notes": ["Charges from +3 to −3 were calculated, in a supercell of 80 atoms whose images lie 11.1 Å apart. There, at one mean-value k-point, away from Γ, VASP relaxed 63 defect structures with PBEsol, and then, with r²SCAN, the best at each charge that the defect held. A relaxation stops, often at its first step in the second functional, once it is predicted to gain under 4 meV more in the first or 8 meV in the second, and that gain is counted. One that runs out of steps may have up to 50 meV left. The size correction (after Kumagai and Oba) uses a static permittivity of 26 to 30 by axis.", "The remaining notes are on the crystal's structure and ground state.", "The gap in r²SCAN is typically 20 to 30% too narrow, by our tests."], "caution": "Some of these results are doubtful; see the notes after them.", "values": {"host_band_gap_eV": 5.91, "stable_charges": [1, -2, -3], "further_charges_may_be_stable": true, "transition_levels": [{"charges": "+1/-2", "above_valence_band_eV": null, "below_conduction_band_eV": null}, {"charges": "-2/-3", "above_valence_band_eV": 1.34, "below_conduction_band_eV": 4.57, "kind": "hole localised at the defect"}], "formation_energy_with_fermi_level_at_valence_band_top_eV": {"+1": 4.82, "0": 5.77, "-1": 6.72, "-2": 7.26, "-3": 8.6}, "formation_energy_with_fermi_level_in_mid_gap_eV": -0.27, "growth_for_these_energies": {"favours_the_defect": "most", "chemical_potentials_from_elements_at_0_K_eV": {"La": -7.87}, "in_equilibrium_with": ["the phases into which the crystal would decompose, in its place", "O₂ gas at 1000 K and 1 bar", "solid LaScO₃ from the Materials Project", "solid Sc₂O₃ from the Materials Project"]}, "opposite_growth": {"chemical_potentials_from_elements_at_0_K_eV": {"La": -0.76}, "in_equilibrium_with": ["the phases into which the crystal would decompose, in its place", "solid LaAlO₃ from the Materials Project", "solid LaAl₂ from the Materials Project", "solid La₂O₃ from the Materials Project"], "adds_to_formation_energy_eV": 7.11}, "unpaired_electrons": {"+1": 0, "-2": 1, "-3": 0}, "capture_of_a_carrier": {"charge_before": -2, "captures": "electron", "zero_phonon_line_eV": 4.57, "relaxation_energy_eV": 1.24, "mean_phonon_energy_meV": 57, "huang_rhys_factor": 21.7, "classical_barrier_to_nonradiative_capture_eV": 2.24, "emission_peak_if_radiative_eV": 3.33, "emission_width_at_300_K_eV": 0.7}}, "structure": {"cell": {"a": 5.555, "b": 5.548, "c": 9.593, "beta": 125.12}, "sites": [["La", "4e", 0.257, 0.0227, 0.7509], ["Sc", "2a", 0, 0, 0], ["Al", "2d", 0.5, 0, 0.5], ["O", "4e", 0.1869, 0.0118, 0.2605], ["O", "4e", 0.2743, 0.7136, 0.0391], ["O", "4e", 0.3273, 0.2322, 0.0394]], "relaxed_in": "r²SCAN", "starting_structure": "a calculated one from the Alexandria database"}, "ground_state": {"method": "r²SCAN", "program": "our DFT code", "energy_above_hull_meV_per_atom": 17, "magnetic_order": "none"}, "notes_on_the_results": {"notes": ["Aligned by the mean electrostatic potential, HSE06's valence-band top lies 0.74 eV below r²SCAN's, and its conduction-band bottom 0.29 eV above r²SCAN's, whose gap is 4.88 eV with the supercell's settings. Unless it is said below, a deep level stays put while those edges move, so its depth changes by that edge's shift.", "The level (+1/−2) isn't settled, since if the localised hole comes out too deep, it comes out too near the valence band. The crossing (+1/−3) doesn't depend on that, and lies 0.94 eV above the valence-band top. At the level (−2/−3) the hole is localised on a single O (one with 1 Al, 3 La and 1 Sc neighbours). Its energy is taken from the orbital that it empties, in the distorted cell with that orbital filled, since r²SCAN would spread it out, and moves with the valence-band top from r²SCAN to HSE06.", "At a charge of −3, its 8 nearest O (at first 2.41 to 2.85 Å away) move about 0.2 Å outwards. At a charge of +1, one O atom nearby moves 2.0 Å, and then has 2 O at 1.48 Å. At a charge of −2 the defect has the localised hole. 75% of its orbital is on one O. The O's bond to Al, of 1.87 Å, lengthens by 0.05 Å, its bond to Sc, of 2.00 Å, lengthens by 0.18 Å, and its 3 bonds to La, of 2.50 to 2.93 Å, change by between −0.02 and +0.29 Å. The O moves 0.24 Å relative to those neighbours.", "At a charge of −1 it or the atoms near it can rearrange, but the best such structure that was found misses being stable by 0.28 eV where it comes nearest: one O atom nearby moves 1.4 Å, and then has 1 O at 1.51 Å.", "These energies put the crystal 17 meV per atom above its competing phases of other formulas, which is within the functional's error, so it is taken as level with them, which narrows the chemical potentials' range or fixes them.", "At a charge of −2 the defect can capture an electron from the conduction-band bottom, which frees 4.57 eV. The atoms then move, by 3.1 amu^½ Å in mass-weighted distance, and give 1.24 eV to phonons, so the emission peaks at 3.33 eV. Of that relaxation, 0.41 eV is the correction for the cell's size, mostly for the ions' polarisation beyond it. The motion and its forces are only those within the cell. By the forces that set off that motion, the phonons' mean energy is 57 meV, and so the Huang–Rhys factor is 22. That makes the band 0.63 eV wide at half its height in the cold, and 0.70 eV at 300 K. The two states' parabolas cross 2.2 eV up, which is the classical barrier to capture without light. Any error in HSE06's gap passes into these energies. Stiff modes rule the phonons' mean energy, so the Huang–Rhys factor is a lower bound. The electron is taken from its band's edge, though by this method it first traps itself in this crystal, by 0.56 eV, which would lower the zero-phonon line by as much. In our tests in GaN, this method's emission peaks were 0.15 to 0.9 eV too low.", "At a charge of +3, 0 and −1 at least one starting structure didn't settle, or rearranged the whole cell, and is left out. At a charge of −1 or above, the vacancy's holes can bond the anions around it in many ways. So further starting structures brought those anions together, or moved one towards the empty site. The most promising new structures, if any, were also relaxed in r²SCAN, and count where it finds them clearly lower. A still lower one isn't ruled out. Much of the conduction-band bottom lies on La, whose 4f levels r²SCAN misplaces, so the defect's levels are less sure than usual.", "With the Fermi level at the valence-band top, Sc on La's site and a distant vacancy of Sc together cost 0.5 eV less, so there this vacancy may turn into such a pair. By this method a hole also traps itself in the perfect crystal, by at least 0.32 eV, so no more than the rest of its depth binds it to the defect.", "These numbers aren't settled, and are only for information. Counted from the valence-band top, the runs put the level (+1/−2) at 0.81 eV.", "O₂ is taken as no richer than at 1000 K and 1 bar, and all else is at 0 K. With the Fermi level less than 3.04 eV below the conduction-band bottom its energy is below zero, so it would form until it had pushed the Fermi level back.", "The size correction reaches 1.9 eV, so the energy at a charge of −3 is less sure. Only the nearest neighbours are listed, so longer bonds may be left out. HSE06 often makes so wide a gap too narrow, by a few tenths of an eV or, in the widest, by over 2 eV, so levels may lie further from one edge or both than is given, and one just inside the true gap may be missed. The edges' error also passes into the formation energies of charged states, and of those with a shallow or localised carrier."]}, "run_times": {"this_property": ["Our DFT code, r²SCAN single point (20 atoms, 36 k-points): 9 s on 4 vCPUs (Intel Xeon).", "Our DFT code, HSE06 single point with band energies (20 atoms, 24 k-points, bands at 4 k-points): 1.7 min on 16 vCPUs (AMD EPYC).", "Our DFT code, r²SCAN single point with band energies (20 atoms, 72 k-points, bands at 4 k-points): 17 s on 4 vCPUs (Intel Xeon).", "Our DFT code, r²SCAN DFPT Γ-point phonons, permittivity and Born charges with their ground state (20 atoms, 36 k-points, further k-points of its own for the field's response): 44 s on 16 vCPUs (AMD EPYC).", "pydefect, finite-size charge corrections, 77 runs: 2 to 5 s each on 4 vCPUs, summing to 3.4 min.", "Its runs, timed or not, include those on the perfect crystal, and any on an element, but not those behind its hull of competing phases."]}}